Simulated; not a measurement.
{"formula": "AlPO4", "space_group": "P6_222", "property": "Seebeck coefficient against doping and temperature", "of": {"carriers": "holes"}, "method": {"name": "Boltzmann equation at a constant relaxation time, on HSE06's bands with spin–orbit coupling, as our own script fitted them to its levels and r²SCAN's", "program": "The DFT code and BoltzTraP2 26.3.1", "known_error": "In our only tests with gaps over 1 eV in r²SCAN, on three oxides and TiCoSb, whose gaps reach 2.2 eV, it fell short of all 14 measured coefficients, typically by a third. Our checks add no k-points between the lines that a note describes, so a value can occasionally be off by several times what they show, above all where many bands cross near an edge, as in a supercell."}, "notes": ["Each mass is that of one parabolic band with as many holes and the same conductivity or Seebeck coefficient.", "The values without an axis are for grains of all orientations side by side.", "While one sign of carrier conducts, the coefficient depends on how the relaxation time changes with energy, and not on its length. The second set of values has scattering in proportion to the density of states, which in doped crystals missed measurements by more, nearly always falling short, and sometimes had the wrong sign.", "Doping only moves the Fermi level in the static crystal's bands, which is crude at 10²¹ per cm³. Phonon drag and polarons are left out, and whether the crystal can be so doped or so heated isn't calculated.", "The remaining notes are on the crystal's structure and ground state.", "A real form can lie above another if it is made at high pressure or temperature. DFT can also misrank two forms, as r²SCAN puts rutile above anatase, and hcp Co above bcc.", "The gap in r²SCAN is typically 20 to 30% too narrow, by our tests."], "caution": "Some of these results are doubtful; see the notes after them.", "values": {"net_doping_per_cm3": [1e+18, 1e+19, 1e+20, 1e+21], "seebeck_coefficient_microvolt_per_K": {"300 K": [794, 596, 398, 204], "600 K": [849, 651, 452, 254], "900 K": [876, 677, 479, 280]}, "seebeck_coefficient_with_scattering_by_density_of_states_microvolt_per_K": {"300 K": [751, 552, 357, 181], "600 K": [852, 654, 456, 262], "900 K": [884, 686, 488, 290]}, "seebeck_coefficient_by_axis_microvolt_per_K": {"a": {"300 K": [782, 583, 386, 192], "600 K": [848, 649, 451, 254], "900 K": [882, 683, 485, 287]}, "c": {"300 K": [805, 607, 409, 214], "600 K": [851, 652, 454, 254], "900 K": [871, 672, 474, 274]}}, "conductivity_over_relaxation_time_1e18_per_ohm_m_s": {"300 K": [0.0057, 0.057, 0.57, 5.3], "600 K": [0.0045, 0.045, 0.44, 4.3], "900 K": [0.0038, 0.038, 0.38, 3.7]}, "conductivity_over_relaxation_time_by_axis_1e18_per_ohm_m_s": {"a": {"300 K": [0.0039, 0.039, 0.39, 3.6], "600 K": [0.0029, 0.029, 0.29, 2.8], "900 K": [0.0025, 0.025, 0.25, 2.4]}, "c": {"300 K": [0.0092, 0.092, 0.92, 8.9], "600 K": [0.0076, 0.076, 0.76, 7.4], "900 K": [0.0065, 0.065, 0.65, 6.3]}}, "fermi_level_below_the_valence_band_top_eV": {"300 K": [-0.17, -0.12, -0.06, 0.01], "600 K": [-0.41, -0.29, -0.17, -0.04], "900 K": [-0.65, -0.47, -0.29, -0.11]}, "conductivity_mass_in_electron_masses": {"300 K": [4.9, 4.9, 5.0, 5.3], "600 K": [6.3, 6.3, 6.3, 6.5], "900 K": [7.4, 7.4, 7.4, 7.6]}, "seebeck_mass_in_electron_masses": {"300 K": [10, 10, 10, 10], "600 K": [7.9, 7.9, 7.8, 7.6], "900 K": [6.4, 6.4, 6.4, 6.2]}, "highest_power_factor_over_relaxation_time_1e10_W_per_m_K2_s": {"300 K": 22, "600 K": 28, "900 K": 29}, "doping_at_that_power_factor_per_cm3": {"300 K": 1e+21, "600 K": 1e+21, "900 K": 1e+21}, "seebeck_coefficient_at_that_power_factor_microvolt_per_K": {"300 K": 204, "600 K": 254, "900 K": 280}, "gap_of_these_bands_eV": 7.42}, "structure": {"cell": {"a": 5.122, "c": 11.27}, "sites": [["Al", "3c", 0.5, 0, 0], ["P", "3d", 0.5, 0, 0.5], ["O", "12k", 0.1939, 0.4203, 0.2441]], "relaxed_in": "r²SCAN", "starting_structure": "a measured one from the Crystallography Open Database"}, "ground_state": {"method": "r²SCAN", "program": "dft", "energy_above_hull_meV_per_atom": 14, "magnetic_order": "none"}, "notes_on_the_results": {"notes": ["The bands are r²SCAN's, corrected by a fit to HSE06's own levels at 38 k-points. Near the edges the fit misses a point that is left out of it by about 1 meV, on average.", "The bands have a gap of 7.42 eV, against a gap of 6.22 eV in r²SCAN with spin–orbit coupling.", "Within 0.3 eV of their top, the valence bands have maxima at Γ (one valley, shared by 2 bands), at M (3 valleys, 0.01 eV lower), at A (one valley, 0.08 eV lower), at A (one valley, 0.13 eV lower) and further off at other points. Valleys with a barrier of under 15 meV between them count as one. Where two bands cross, the interpolation can make the crossing look like a valley.", "The sums count the calculated bands' states within 1.2 eV of the band edges, with BoltzTraP2's limit on the Fermi function's argument (fd._FD_XMAX) set to 60. For the second set, our script finds the mean squared velocity at each energy in bins of 0.005 meV, on up to eight randomly shifted k-meshes.", "BoltzTraP2 interpolated the bands from 207 k-points that symmetry leaves distinct, and misses further points near the edges by about 1 meV. The crystal's lattice planes lie up to 11.3 Å apart, so each k-point near a band edge was put on a line of 16 across the zone, at right angles to those planes. As a check, the sums were repeated with lines of half as many, and with a Fourier series that is smoother from one line to the next, each time with other random shifts. That changes the given tables of Seebeck coefficients and conductivities by 3% or less, with a coefficient's size taken as at least 86 μV/K and at most 500.", "The highest power factor is sought among the dopings of 10¹⁷ to 10²¹ per cm³ that give the coefficient the carriers' own sign, and leave the Fermi level within 0.5 eV of the gap. At 300, 600 and 900 K it is still rising at one of those limits.", "The remaining notes are on the crystal's structure and ground state.", "Its volume ends 5% larger than in the measured structure from which it began, which is beyond the usual error.", "The crystal lies 14 meV per atom above another structure of this formula, a measured one (COD 9010367) in space group P3_121."]}, "run_times": {"this_property": ["r²SCAN+SOC single point with band energies, 4 runs (18 atoms, 50 k-points): from 14 s (bands at 8 k-points) to 2.4 min (bands at 141 k-points) on 16 vCPUs, summing to 3.5 min.", "Gaussian-process model of a hybrid's correction to the bands, 3 runs: 1 to 2 s each on 4 vCPUs (AMD EPYC), summing to 5 s.", "HSE06+SOC single point with band energies, 2 runs (18 atoms, 32 k-points, light settings): 4.5 min (bands at 12 k-points) and 5.4 min (bands at 18 k-points) on 16 vCPUs (AMD EPYC).", "BoltzTraP2, band interpolation and Boltzmann transport, 3 runs (18 atoms, 22 bands): from 45 s (115 irreducible k-points) to 54 s (207 irreducible k-points) on 4 vCPUs (AMD EPYC), summing to 2.4 min.", "BoltzTraP2, band interpolation and search for valleys (18 atoms, 22 bands, 72 irreducible k-points): 3 s on 4 vCPUs (AMD EPYC).", "Together these used 3.8 vCPU-hours."]}}